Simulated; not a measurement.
{"material": "NiSi₂ on diamond(111)", "family": "contacts to diamond", "design": {"semiconductor": "diamond", "face": "(111)", "contact": "NiSi2", "termination": null}, "name": "NiSi₂ on diamond(111)", "semiconductor": "diamond", "semiconductor_face": "(111)", "contact": "NiSi2", "contact_structure": "fluorite type", "contact_space_group": "Fm-3m", "spin": "none, so any magnetic order is left out", "terminating_element": null, "segregated_element": null, "method": "Periodic cells of alternating semiconductor and contact, each with two interfaces and its own orientation of the contact, which takes the strain. The learned potential PET-MAD chose each cell's endings and arrangement. Our DFT code then relaxed all but the semiconductor's middle in r²SCAN (PAW, 480 eV). A barrier joins r²SCAN's Fermi level to the bulk's HSE06 band edges through the electrostatic potential in that middle, with spin–orbit coupling in the valence edge. It and the interface energy are means of the cell's two interfaces. The interface energy is against the bulk semiconductor and the strained contact, whose strain energy is the learned potential's, at the chemical potentials given, which are in the middle of any range that is left free, and against the pure element for any added atoms. That with no reservoir has each cell at the potentials that favour it least, of those that the two crystals allow. A relaxation has settled once its forces are under 0.12 eV/Å and the next step promises under 0.03 eV, or once they are under 0.35 eV/Å and two steps have gained under 0.03 eV.", "check_against_measurements": {"summary": "This method failed its comparison with measurements on such contacts. Against published hole barriers of 38 contacts on bare or terminated diamond, it was 0.62 eV off (root mean square), and 0.31 eV too high on average. The difference between two contacts or terminations was 0.66 eV off, which ties with the 0.67 eV of predicting none. Compounds and interface energies are unchecked. That comparison came before terminated faces were made to keep their order, and a rerun of most of those cases was no better. The calculated gap is 5.30 eV, against a measured 5.47 (as quoted by Baumann and Nemanich, Journal of Applied Physics 83, 2072, 1998). So these values are this method's, and aren't known to be a real contact's.", "properties": {}}, "notes": ["every interface is clean and at 0 K; the search lets the outer 3 to 4 Å of each crystal mix, which for a reactive metal can take up most or all of the contact, as that may be only 11 Å thick", "the search is short and can miss the lowest arrangement, and the barriers have no image lowering or band bending", "the k-mesh is shifted to leave out the zone's centre, so states at a band's very edge aren't sampled; a negative barrier means that the Fermi level lies in the band, and its size is rough", "VASP supplied the band edges' small steps from the k-mesh to the true extrema, and the spin–orbit shift"], "electron_barrier_eV": 4.22, "hole_barrier_eV": 1.08, "hse06_band_gap_eV": 5.3, "interface_energy_J_per_m2": 2.89, "interface_energy_with_no_reservoir_J_per_m2": 3.08, "values_are": "means over the cells", "cells_without_a_result": 0, "barrier_standard_error_eV": 0.22, "barrier_standard_error_is": "from these cells' scatter", "chemical_potentials_against_the_elements_eV": {"C": 0.0, "Ni": -0.53, "Si": -0.26}, "cells": [{"contact_face": "(111)", "contact_strains_percent": [-0.8, -0.8], "area_angstrom2": 49.4, "formula": "C180Ni20Si37", "electron_barrier_eV": 4.66, "hole_barrier_eV": 0.64, "interface_energy_J_per_m2": 2.95, "k_mesh": [4, 4, 1], "largest_force_eV_per_angstrom": 0.334, "relaxation_settled": true, "thickest_mixed_layer_angstrom": 0.0, "contact_atoms": 57, "contact_atoms_over_3.6_angstrom_from_the_semiconductors": 39, "structure_from_the_learned_potential": {"lattice_angstrom": [[7.553, 0.0, 0.0], [-3.777, 6.541, 0.0], [3.768, -1.759, 36.267]], "species": ["Si", "Si", "Si", "Si", "Si", "Ni", "Ni", "Ni", "Ni", "Si", "Si", "Si", "Si", "Si", "Si", "C", "C", "C", "C", "C", "C", "C", "C", "C", "C", "C", "C", "C", "C", "C", "C", "C", "C", "C", "C", "C", "C", "C", "C", "C", "C", "C", "C", "C", "C", "C", "C", "C", "C", "C", "C", "C", "C", "C", "C", "C", "C", "C", "C", "C", "C", "C", "C", "C", "C", "C", "C", "C", "C", "C", "C", "C", "C", "C", "C", "C", "C", "C", "C", "C", "C", "C", "C", "C", "C", "C", "C", "C", "C", "C", "C", "C", "C", "C", "C", "C", "C", "C", "C", "C", "C", "C", "C", "C", "C", "C", "C", "C", "C", "C", "C", "C", "C", "C", "C", "C", "C", "C", "C", "C", "C", "C", "C", "C", "C", "C", "C", "C", "C", "C", "C", "C", "C", "C", "C", "C", "C", "C", "C", "C", "C", "C", "C", "C", "C", "C", "C", "C", "C", "C", "C", "C", "C", "C", "C", "C", "C", "C", "C", "C", "C", "C", "C", "C", "C", "C", "C", "C", "C", "C", "C", "C", "C", "C", "C", "C", "C", "C", "C", "C", "C", "C", "C", "C", "C", "C", "C", "C", "C", "C", "C", "C", "C", "C", "C", "Si", "Si", "Si", "Si", "Si", "Ni", "Ni", "Ni", "Ni", "Si", "Si", "Si", "Si", "Si", "Ni", "Ni", "Ni", "Ni", "Si", "Si", "Si", "Si", "Si", "Si", "Si", "Si", "Ni", "Ni", "Ni", "Ni", "Si", "Si", "Si", "Si", "Si", "Si", "Si", "Si", "Ni", "Ni", "Ni", "Ni"], "cartesian_positions_angstrom": [[2.525, 4.175, -13.208], [-1.25, 4.18, -13.093], [0.55, 0.951, -13.117], [4.5, 0.949, -13.116], [-1.252, 6.473, -12.028], [2.522, 6.012, -11.829], [4.048, 0.847, -10.713], [0.995, 0.849, -10.719], [-1.252, 4.749, -10.697], [1.06, 5.123, -10.422], [3.986, 5.122, -10.423], [2.525, 2.661, -10.402], [4.99, 2.924, -10.334], [0.058, 2.925, -10.334], [6.299, 0.931, -10.285], [3.789, 0.735, -8.526], [-1.251, 5.066, -8.524], [1.241, 0.722, -8.527], [1.26, 5.081, -8.489], [3.775, 5.091, -8.491], [2.524, 2.896, -8.472], [5.031, 2.903, -8.436], [6.3, 0.746, -8.432], [0.004, 2.909, -8.434], [-0.002, 5.82, -8.029], [-2.506, 5.809, -8.026], [2.512, 1.433, -8.018], [2.516, 5.816, -7.988], [-1.261, 3.638, -7.962], [1.269, 3.629, -7.964], [3.776, 3.639, -7.966], [5.028, 1.45, -7.955], [0.015, 1.456, -7.952], [2.515, 5.818, -6.424], [-0.005, 5.815, -6.435], [-2.513, 5.815, -6.432], [2.522, 1.451, -6.427], [1.269, 3.637, -6.414], [5.028, 1.454, -6.41], [3.771, 3.635, -6.416], [-1.255, 3.644, -6.411], [0.004, 1.455, -6.408], [2.518, 0.002, -5.922], [1.252, 6.541, -5.912], [3.78, 6.54, -5.916], [2.521, 4.367, -5.903], [0.007, 4.364, -5.908], [1.263, 2.178, -5.913], [6.292, 2.186, -5.903], [5.034, 4.362, -5.913], [3.776, 2.18, -5.902], [2.517, 0.002, -4.373], [2.518, 4.367, -4.366], [3.776, 6.539, -4.372], [1.261, 2.18, -4.372], [1.259, 6.54, -4.369], [6.294, 2.183, -4.366], [-2.518, 4.364, -4.368], [3.77, 2.182, -4.362], [0.0, 4.364, -4.365], [5.034, 2.909, -3.855], [3.778, 5.09, -3.852], [6.296, 0.728, -3.857], [0.001, 2.907, -3.854], [-1.259, 5.092, -3.856], [1.258, 0.726, -3.857], [2.513, 2.912, -3.85], [1.258, 5.089, -3.851], [3.776, 0.725, -3.857], [5.036, 2.907, -2.313], [3.777, 5.088, -2.313], [6.294, 0.727, -2.313], [0.0, 2.907, -2.313], [-1.259, 5.088, -2.313], [1.259, 0.727, -2.313], [2.518, 2.907, -2.313], [1.259, 5.088, -2.313], [3.777, 0.727, -2.313], [-1.259, 3.634, -1.799], [-2.518, 5.814, -1.799], [0.0, 1.454, -1.799], [1.259, 3.634, -1.799], [0.0, 5.814, -1.799], [2.518, 1.454, -1.799], [3.777, 3.634, -1.799], [2.518, 5.814, -1.799], [5.036, 1.454, -1.799], [-1.259, 3.634, -0.257], [-2.518, 5.814, -0.257], [0.0, 1.454, -0.257], [1.259, 3.634, -0.257], [0.0, 5.814, -0.257], [2.518, 1.454, -0.257], [3.777, 3.634, -0.257], [2.518, 5.814, -0.257], [5.036, 1.454, -0.257], [0.0, 4.361, 0.257], [-1.259, 6.541, 0.257], [1.259, 2.18, 0.257], [2.518, 4.361, 0.257], [1.259, 6.541, 0.257], [3.777, 2.18, 0.257], [5.036, 4.361, 0.257], [0.0, 0.0, 0.257], [-1.259, 2.18, 0.257], [0.0, 4.361, 1.799], [-1.259, 6.541, 1.799], [1.259, 2.18, 1.799], [2.518, 4.361, 1.799], [1.259, 6.541, 1.799], [3.777, 2.18, 1.799], [5.036, 4.361, 1.799], [0.0, 0.0, 1.799], [-1.259, 2.18, 1.799], [1.259, 5.088, 2.313], [3.777, 0.727, 2.313], [2.518, 2.907, 2.313], [3.777, 5.088, 2.313], [6.294, 0.727, 2.313], [5.036, 2.907, 2.313], [-1.259, 5.088, 2.313], [1.259, 0.727, 2.313], [0.0, 2.907, 2.313], [1.257, 5.085, 3.853], [3.776, 0.728, 3.855], [2.519, 2.904, 3.855], [3.783, 5.084, 3.854], [6.293, 0.73, 3.851], [5.038, 2.905, 3.853], [-1.261, 5.087, 3.855], [1.262, 0.725, 3.855], [-0.0, 2.908, 3.854], [2.521, 5.814, 4.354], [2.518, 1.452, 4.373], [-2.517, 5.815, 4.374], [0.001, 1.452, 4.364], [1.26, 3.632, 4.367], [5.034, 1.453, 4.369], [3.779, 3.63, 4.366], [-0.001, 5.814, 4.364], [-1.259, 3.634, 4.367], [2.519, 1.453, 5.912], [-2.517, 5.814, 5.916], [2.517, 5.814, 5.892], [-0.002, 1.454, 5.904], [1.26, 3.631, 5.903], [5.039, 1.448, 5.909], [3.778, 3.631, 5.902], [0.002, 5.815, 5.906], [-1.257, 3.63, 5.908], [3.782, 2.18, 6.419], [3.768, 6.542, 6.417], [2.52, 0.0, 6.422], [2.519, 4.362, 6.408], [1.256, 2.18, 6.42], [-2.518, 4.355, 6.418], [0.004, 4.357, 6.42], [5.043, -0.004, 6.422], [6.296, 2.174, 6.426], [2.514, 4.364, 7.947], [1.252, 2.185, 7.963], [3.784, 2.179, 7.962], [-1.261, 6.542, 7.964], [3.768, 6.538, 7.965], [-2.517, 4.359, 7.963], [-0.0, 4.358, 7.963], [5.043, 0.0, 7.968], [6.29, 2.172, 7.978], [2.52, 2.911, 8.456], [1.245, 0.731, 8.459], [3.77, 5.085, 8.465], [3.786, 0.727, 8.464], [-1.257, 5.084, 8.466], [1.261, 5.088, 8.47], [5.045, 2.904, 8.482], [-0.014, 2.904, 8.483], [6.295, 0.723, 8.505], [2.515, 2.904, 9.997], [1.249, 0.734, 10.005], [3.781, 0.736, 10.008], [-1.261, 5.096, 10.019], [3.768, 5.088, 10.016], [1.265, 5.085, 10.021], [5.043, 2.902, 10.063], [-0.014, 2.903, 10.064], [6.294, 0.717, 10.156], [2.514, 1.446, 10.485], [0.002, 5.827, 10.487], [-2.523, 5.827, 10.488], [1.248, 3.628, 10.494], [3.78, 3.632, 10.495], [-1.262, 3.664, 10.567], [2.516, 5.781, 10.582], [5.016, 1.448, 10.597], [0.017, 1.451, 10.594], [2.515, 1.462, 12.38], [0.166, 5.87, 12.387], [-2.69, 5.869, 12.386], [1.133, 3.594, 12.395], [3.894, 3.594, 12.396], [-1.263, 4.034, 12.696], [4.726, 1.435, 12.773], [0.304, 1.434, 12.771], [2.514, 5.414, 12.753], [-1.259, 2.307, 14.013], [-1.26, 4.635, 15.028], [2.515, 4.715, 15.008], [4.34, 1.306, 15.102], [0.693, 1.302, 15.101], [-3.115, 5.702, 16.021], [-1.262, 2.414, 16.174], [0.591, 5.704, 16.023], [2.514, 2.486, 15.97], [0.64, 3.542, 16.69], [2.516, 0.288, 16.709], [4.391, 3.542, 16.688], [6.293, 0.207, 16.706], [-3.144, 5.708, 18.301], [-1.259, 2.436, 18.385], [0.625, 5.709, 18.302], [2.517, 2.452, 18.261], [6.293, 0.254, 19.101], [4.396, 3.523, 19.09], [2.515, 0.278, 19.079], [0.636, 3.523, 19.093], [-1.26, 4.63, 19.844], [0.632, 1.348, 19.903], [2.518, 4.616, 19.834], [4.4, 1.348, 19.902], [6.295, 0.279, 21.474], [4.403, 3.504, 21.462], [2.518, 0.28, 21.444], [0.633, 3.502, 21.464], [4.388, 1.344, 22.22], [2.518, 4.626, 22.07], [0.647, 1.342, 22.222], [-1.26, 4.63, 22.092]]}, "structure_relaxed_in_r2scan": {"lattice_angstrom": [[7.553, 0.0, 0.0], [-3.777, 6.541, 0.0], [3.791, -1.8, 36.338]], "species": ["Si", "Si", "Si", "Si", "Si", "Ni", "Ni", "Ni", "Ni", "Si", "Si", "Si", "Si", "Si", "Si", "C", "C", "C", "C", "C", "C", "C", "C", "C", "C", "C", "C", "C", "C", "C", "C", "C", "C", "C", "C", "C", "C", "C", "C", "C", "C", "C", "C", "C", "C", "C", "C", "C", "C", "C", "C", "C", "C", "C", "C", "C", "C", "C", "C", "C", "C", "C", "C", "C", "C", "C", "C", "C", "C", "C", "C", "C", "C", "C", "C", "C", "C", "C", "C", "C", "C", "C", "C", "C", "C", "C", "C", "C", "C", "C", "C", "C", "C", "C", "C", "C", "C", "C", "C", "C", "C", "C", "C", "C", "C", "C", "C", "C", "C", "C", "C", "C", "C", "C", "C", "C", "C", "C", "C", "C", "C", "C", "C", "C", "C", "C", "C", "C", "C", "C", "C", "C", "C", "C", "C", "C", "C", "C", "C", "C", "C", "C", "C", "C", "C", "C", "C", "C", "C", "C", "C", "C", "C", "C", "C", "C", "C", "C", "C", "C", "C", "C", "C", "C", "C", "C", "C", "C", "C", "C", "C", "C", "C", "C", "C", "C", "C", "C", "C", "C", "C", "C", "C", "C", "C", "C", "C", "C", "C", "C", "C", "C", "C", "C", "C", "Si", "Si", "Si", "Si", "Si", "Ni", "Ni", "Ni", "Ni", "Si", "Si", "Si", "Si", "Si", "Ni", "Ni", "Ni", "Ni", "Si", "Si", "Si", "Si", "Si", "Si", "Si", "Si", "Ni", "Ni", "Ni", "Ni", "Si", "Si", "Si", "Si", "Si", "Si", "Si", "Si", "Ni", "Ni", "Ni", "Ni"], "cartesian_positions_angstrom": [[2.498, 4.223, -13.324], [-1.266, 4.217, -13.165], [0.561, 0.963, -13.191], [4.479, 0.968, -13.185], [-1.246, 6.506, -12.067], [2.515, 5.951, -11.859], [4.045, 0.849, -10.706], [0.998, 0.875, -10.754], [-1.262, 4.792, -10.69], [1.036, 5.152, -10.412], [4.0, 5.189, -10.403], [2.512, 2.635, -10.36], [4.981, 2.94, -10.357], [0.052, 2.945, -10.35], [6.304, 0.934, -10.318], [3.798, 0.739, -8.498], [-1.26, 5.076, -8.496], [1.243, 0.74, -8.496], [1.258, 5.094, -8.487], [3.775, 5.093, -8.485], [2.516, 2.9, -8.458], [5.033, 2.915, -8.444], [6.3, 0.752, -8.435], [0.004, 2.919, -8.442], [-0.004, 5.822, -8.018], [-2.513, 5.823, -8.024], [2.52, 1.44, -8.015], [2.516, 5.823, -7.99], [-1.259, 3.644, -7.968], [1.262, 3.643, -7.964], [3.774, 3.639, -7.963], [5.035, 1.464, -7.964], [0.008, 1.468, -7.963], [2.521, 5.815, -6.428], [-0.004, 5.814, -6.435], [-2.511, 5.812, -6.435], [2.518, 1.452, -6.435], [1.263, 3.64, -6.42], [5.037, 1.451, -6.417], [3.767, 3.635, -6.417], [-1.259, 3.64, -6.418], [0.008, 1.451, -6.417], [2.518, 0.004, -5.926], [1.258, 6.538, -5.919], [3.783, 6.54, -5.919], [2.515, 4.363, -5.906], [-0.002, 4.363, -5.915], [1.262, 2.18, -5.915], [6.299, 2.183, -5.91], [5.032, 4.36, -5.917], [3.778, 2.175, -5.918], [2.517, -0.004, -4.373], [2.52, 4.357, -4.367], [3.782, 6.537, -4.373], [1.265, 2.179, -4.372], [1.255, 6.536, -4.374], [6.297, 2.178, -4.368], [-2.522, 4.362, -4.372], [3.778, 2.178, -4.375], [0.0, 4.365, -4.372], [5.039, 2.906, -3.859], [3.774, 5.088, -3.855], [6.294, 0.722, -3.861], [0.001, 2.908, -3.858], [-1.261, 5.084, -3.853], [1.259, 0.727, -3.854], [2.522, 2.903, -3.855], [1.262, 5.084, -3.856], [3.776, 0.726, -3.856], [5.036, 2.907, -2.313], [3.777, 5.088, -2.313], [6.294, 0.727, -2.313], [0.0, 2.907, -2.313], [-1.259, 5.088, -2.313], [1.259, 0.727, -2.313], [2.518, 2.907, -2.313], [1.259, 5.088, -2.313], [3.777, 0.727, -2.313], [-1.259, 3.634, -1.799], [-2.518, 5.814, -1.799], [0.0, 1.454, -1.799], [1.259, 3.634, -1.799], [0.0, 5.814, -1.799], [2.518, 1.454, -1.799], [3.777, 3.634, -1.799], [2.518, 5.814, -1.799], [5.036, 1.454, -1.799], [-1.259, 3.634, -0.257], [-2.518, 5.814, -0.257], [0.0, 1.454, -0.257], [1.259, 3.634, -0.257], [0.0, 5.814, -0.257], [2.518, 1.454, -0.257], [3.777, 3.634, -0.257], [2.518, 5.814, -0.257], [5.036, 1.454, -0.257], [0.0, 4.361, 0.257], [-1.259, 6.541, 0.257], [1.259, 2.18, 0.257], [2.518, 4.361, 0.257], [1.259, 6.541, 0.257], [3.777, 2.18, 0.257], [5.036, 4.361, 0.257], [0.0, 0.0, 0.257], [-1.259, 2.18, 0.257], [0.0, 4.361, 1.799], [-1.259, 6.541, 1.799], [1.259, 2.18, 1.799], [2.518, 4.361, 1.799], [1.259, 6.541, 1.799], [3.777, 2.18, 1.799], [5.036, 4.361, 1.799], [0.0, 0.0, 1.799], [-1.259, 2.18, 1.799], [1.259, 5.088, 2.313], [3.777, 0.727, 2.313], [2.518, 2.907, 2.313], [3.777, 5.088, 2.313], [6.294, 0.727, 2.313], [5.036, 2.907, 2.313], [-1.259, 5.088, 2.313], [1.259, 0.727, 2.313], [0.0, 2.907, 2.313], [1.261, 5.091, 3.854], [3.773, 0.728, 3.857], [2.519, 2.907, 3.854], [3.778, 5.088, 3.856], [6.295, 0.727, 3.851], [5.038, 2.91, 3.853], [-1.258, 5.087, 3.86], [1.264, 0.729, 3.858], [-0.002, 2.905, 3.853], [2.519, 5.817, 4.372], [2.519, 1.459, 4.378], [-2.519, 5.816, 4.369], [-0.002, 1.454, 4.369], [1.258, 3.636, 4.361], [5.036, 1.456, 4.362], [3.778, 3.634, 4.368], [0.002, 5.816, 4.372], [-1.258, 3.632, 4.374], [2.518, 1.457, 5.92], [-2.518, 5.817, 5.914], [2.518, 5.819, 5.915], [0.0, 1.454, 5.912], [1.258, 3.637, 5.904], [5.037, 1.458, 5.904], [3.777, 3.639, 5.91], [0.002, 5.818, 5.918], [-1.259, 3.632, 5.919], [3.783, 2.186, 6.425], [3.773, 6.546, 6.431], [2.518, 0.004, 6.429], [2.515, 4.364, 6.421], [1.255, 2.187, 6.425], [-2.518, 4.362, 6.429], [0.002, 4.361, 6.43], [5.04, 0.01, 6.427], [6.294, 2.175, 6.433], [2.513, 4.368, 7.96], [1.259, 2.188, 7.968], [3.782, 2.181, 7.969], [-1.262, 6.547, 7.972], [3.772, 6.54, 7.98], [-2.515, 4.363, 7.977], [0.003, 4.356, 7.977], [5.046, 0.008, 7.977], [6.291, 2.178, 7.99], [2.522, 2.916, 8.468], [1.249, 0.737, 8.474], [3.77, 5.086, 8.477], [3.782, 0.731, 8.471], [-1.253, 5.089, 8.475], [1.261, 5.096, 8.478], [5.039, 2.91, 8.491], [-0.006, 2.902, 8.495], [6.301, 0.727, 8.51], [2.515, 2.913, 10.007], [1.253, 0.735, 10.022], [3.782, 0.738, 10.021], [-1.259, 5.095, 10.03], [3.77, 5.092, 10.03], [1.266, 5.089, 10.032], [5.046, 2.911, 10.081], [-0.008, 2.914, 10.083], [6.295, 0.718, 10.161], [2.516, 1.456, 10.487], [0.005, 5.828, 10.49], [-2.52, 5.825, 10.496], [1.256, 3.638, 10.503], [3.778, 3.637, 10.503], [-1.258, 3.665, 10.559], [2.516, 5.788, 10.568], [5.016, 1.457, 10.576], [0.019, 1.46, 10.573], [2.514, 1.463, 12.392], [0.16, 5.849, 12.398], [-2.684, 5.854, 12.393], [1.168, 3.608, 12.407], [3.865, 3.609, 12.407], [-1.266, 3.992, 12.698], [4.743, 1.446, 12.755], [0.292, 1.437, 12.758], [2.527, 5.456, 12.774], [-1.257, 2.282, 14.041], [-1.252, 4.597, 15.087], [2.52, 4.687, 15.068], [4.363, 1.296, 15.155], [0.685, 1.298, 15.156], [-3.098, 5.684, 16.041], [-1.244, 2.376, 16.188], [0.607, 5.681, 16.052], [2.53, 2.455, 16.008], [0.655, 3.515, 16.72], [2.534, 0.262, 16.728], [4.408, 3.515, 16.703], [6.307, 0.17, 16.748], [-3.139, 5.695, 18.322], [-1.248, 2.411, 18.403], [0.63, 5.69, 18.326], [2.523, 2.432, 18.291], [6.3, 0.233, 19.132], [4.405, 3.51, 19.105], [2.519, 0.264, 19.081], [0.644, 3.508, 19.119], [-1.251, 4.626, 19.864], [0.645, 1.332, 19.921], [2.522, 4.596, 19.871], [4.4, 1.326, 19.912], [6.286, 0.257, 21.508], [4.402, 3.512, 21.477], [2.514, 0.279, 21.45], [0.641, 3.493, 21.481], [4.38, 1.338, 22.21], [2.523, 4.608, 22.112], [0.641, 1.325, 22.226], [-1.25, 4.64, 22.112]]}}, {"contact_face": "(111)", "contact_strains_percent": [1.0, 1.0], "area_angstrom2": 38.4, "formula": "C140Ni17Si30", "electron_barrier_eV": 3.99, "hole_barrier_eV": 1.31, "interface_energy_J_per_m2": 2.83, "k_mesh": [6, 6, 1], "largest_force_eV_per_angstrom": 0.242, "relaxation_settled": true, "thickest_mixed_layer_angstrom": 0.0, "contact_atoms": 47, "contact_atoms_over_3.6_angstrom_from_the_semiconductors": 31, "structure_from_the_learned_potential": {"lattice_angstrom": [[-1.259, 6.541, 0.0], [-5.035, -4.361, 0.0], [-0.84, -2.915, 37.116]], "species": ["Si", "Si", "Si", "Si", "Si", "Ni", "Ni", "Ni", "Si", "Si", "Si", "Si", "Ni", "C", "C", "C", "C", "C", "C", "C", "C", "C", "C", "C", "C", "C", "C", "C", "C", "C", "C", "C", "C", "C", "C", "C", "C", "C", "C", "C", "C", "C", "C", "C", "C", "C", "C", "C", "C", "C", "C", "C", "C", "C", "C", "C", "C", "C", "C", "C", "C", "C", "C", "C", "C", "C", "C", "C", "C", "C", "C", "C", "C", "C", "C", "C", "C", "C", "C", "C", "C", "C", "C", "C", "C", "C", "C", "C", "C", "C", "C", "C", "C", "C", "C", "C", "C", "C", "C", "C", "C", "C", "C", "C", "C", "C", "C", "C", "C", "C", "C", "C", "C", "C", "C", "C", "C", "C", "C", "C", "C", "C", "C", "C", "C", "C", "C", "C", "C", "C", "C", "C", "C", "C", "C", "C", "C", "C", "C", "C", "C", "C", "C", "C", "C", "C", "C", "C", "C", "C", "C", "C", "C", "Ni", "Si", "Si", "Si", "Si", "Ni", "Ni", "Ni", "Si", "Si", "Si", "Si", "Si", "Ni", "Ni", "Ni", "Si", "Si", "Si", "Si", "Si", "Si", "Ni", "Ni", "Ni", "Si", "Si", "Si", "Si", "Si", "Si", "Ni", "Ni", "Ni"], "cartesian_positions_angstrom": [[-2.843, 0.759, -15.689], [-4.267, -2.851, -15.687], [-1.686, 4.265, -15.69], [-2.511, -1.457, -14.355], [-5.025, 1.453, -14.126], [-4.146, -2.83, -13.417], [-2.883, 0.648, -13.42], [-1.76, 4.356, -13.421], [-1.252, 2.176, -12.577], [-3.592, 2.701, -12.484], [-4.666, -0.414, -12.483], [-0.528, -0.112, -12.487], [-2.51, -1.452, -12.034], [-5.014, -0.017, -10.583], [-3.764, 2.205, -10.582], [-0.017, -0.003, -10.589], [-1.249, 2.179, -10.571], [-3.74, -2.158, -10.463], [-2.515, -0.04, -10.465], [-2.547, 4.381, -10.45], [-5.029, 2.913, -10.093], [-1.255, 5.09, -10.092], [-3.768, 0.725, -10.094], [-1.263, 0.716, -10.056], [-2.51, 2.916, -10.053], [-5.018, -1.455, -10.05], [-2.516, -1.452, -9.924], [-5.04, 2.91, -8.493], [-3.779, 0.734, -8.492], [-1.254, 5.079, -8.49], [-2.514, 2.906, -8.48], [-1.263, 0.724, -8.481], [-5.032, -1.455, -8.479], [-2.516, -1.453, -8.4], [-5.037, 1.459, -7.983], [-1.255, 3.629, -7.968], [-5.038, -2.91, -7.97], [-2.52, 1.453, -7.966], [-3.776, 3.624, -7.954], [-3.782, -0.719, -7.956], [-1.246, -0.726, -7.948], [-1.255, 3.637, -6.42], [-5.034, 1.454, -6.428], [-3.782, 3.632, -6.417], [-5.039, -2.906, -6.421], [-2.519, 1.449, -6.418], [-3.786, -0.718, -6.419], [-1.246, -0.726, -6.411], [-1.262, 2.183, -5.912], [-2.516, 4.356, -5.903], [-6.286, 2.182, -5.905], [-2.517, -0.005, -5.903], [-3.778, 2.18, -5.907], [-5.038, 0.007, -5.903], [-3.781, -2.177, -5.903], [-6.292, 2.184, -4.366], [-2.521, 4.362, -4.36], [-2.519, 0.002, -4.36], [-1.258, 2.184, -4.369], [-3.776, 2.177, -4.365], [-5.038, 0.002, -4.364], [-3.778, -2.183, -4.361], [-5.034, -1.451, -3.85], [-1.259, 5.092, -3.852], [-3.778, 0.727, -3.85], [-5.034, 2.904, -3.851], [-1.257, 0.729, -3.853], [-2.518, 2.906, -3.85], [-2.521, -1.451, -3.849], [-5.036, -1.454, -2.313], [-1.259, 5.088, -2.313], [-3.777, 0.727, -2.313], [-5.036, 2.907, -2.313], [-1.259, 0.727, -2.313], [-2.518, 2.907, -2.313], [-2.518, -1.454, -2.313], [-3.777, -0.727, -1.799], [-5.036, 1.454, -1.799], [-2.518, 1.454, -1.799], [-3.777, 3.634, -1.799], [-5.036, -2.907, -1.799], [-1.259, 3.634, -1.799], [-1.259, -0.727, -1.799], [-3.777, -0.727, -0.257], [-5.036, 1.454, -0.257], [-2.518, 1.454, -0.257], [-3.777, 3.634, -0.257], [-5.036, -2.907, -0.257], [-1.259, 3.634, -0.257], [-1.259, -0.727, -0.257], [-2.518, 0.0, 0.257], [-3.777, 2.18, 0.257], [-1.259, 2.18, 0.257], [-2.518, 4.361, 0.257], [-3.777, -2.18, 0.257], [-5.036, 0.0, 0.257], [-1.259, 6.541, 0.257], [-2.518, 0.0, 1.799], [-3.777, 2.18, 1.799], [-1.259, 2.18, 1.799], [-2.518, 4.361, 1.799], [-3.777, -2.18, 1.799], [-5.036, 0.0, 1.799], [-1.259, 6.541, 1.799], [-1.259, 0.727, 2.313], [-2.518, 2.907, 2.313], [-5.036, -1.454, 2.313], [-1.259, 5.088, 2.313], [-2.518, -1.454, 2.313], [-3.777, 0.727, 2.313], [-5.036, 2.907, 2.313], [-1.261, 0.732, 3.85], [-2.519, 2.909, 3.851], [-5.034, -1.449, 3.851], [-1.259, 5.097, 3.856], [-2.519, -1.446, 3.85], [-3.779, 0.732, 3.853], [-5.037, 2.915, 3.848], [-3.776, -0.717, 4.358], [-3.774, 3.637, 4.353], [-1.263, -0.721, 4.369], [-5.035, 1.465, 4.367], [-5.042, -2.905, 4.356], [-1.259, 3.638, 4.357], [-2.519, 1.457, 4.365], [-3.77, -0.723, 5.894], [-3.766, 3.633, 5.892], [-5.042, -2.91, 5.893], [-1.259, -0.726, 5.921], [-5.025, 1.449, 5.921], [-1.252, 3.628, 5.908], [-2.516, 1.454, 5.925], [-3.776, -2.183, 6.332], [-2.509, 4.358, 6.416], [-5.031, -4.361, 6.416], [-5.029, -0.008, 6.422], [-1.257, 2.178, 6.434], [-2.516, 0.002, 6.432], [-3.771, 2.184, 6.436], [-3.778, -2.178, 7.855], [-2.525, 4.362, 7.985], [0.009, 0.006, 7.986], [-5.032, -0.002, 7.992], [-1.251, 2.179, 8.031], [-2.517, -0.001, 8.029], [-3.776, 2.181, 8.031], [-5.0, -1.467, 8.393], [-2.549, -1.474, 8.386], [-5.034, 2.947, 8.387], [-1.262, 5.089, 8.511], [-3.78, 0.705, 8.524], [-1.233, 0.73, 8.52], [-2.531, 2.923, 8.516], [-3.774, -2.179, 9.967], [-3.948, 0.201, 10.421], [-0.713, 0.831, 10.422], [-2.879, 3.318, 10.419], [-1.254, 5.084, 10.515], [-2.134, -0.814, 11.35], [-0.746, 2.904, 11.354], [-4.658, 2.252, 11.352], [-2.513, 1.448, 12.057], [-3.772, -2.185, 12.287], [-2.021, -0.791, 13.62], [-0.825, 2.993, 13.623], [-4.7, 2.138, 13.62], [-3.772, -2.19, 14.538], [-2.518, 1.444, 14.37], [-1.258, 5.081, 14.543], [-0.428, 0.734, 15.17], [-4.18, -0.006, 15.17], [-2.937, 3.608, 15.171], [-3.766, -2.19, 16.802], [-2.519, 1.437, 16.727], [-1.261, 5.086, 16.796], [-0.434, 0.74, 17.526], [-4.194, -0.011, 17.525], [-2.92, 3.6, 17.525], [-2.091, -0.745, 18.254], [-0.832, 2.904, 18.323], [-4.622, 2.169, 18.249], [-0.414, 0.736, 19.88], [-4.205, -0.013, 19.88], [-2.921, 3.608, 19.88], [-2.093, -0.74, 20.506], [-0.834, 2.899, 20.68], [-4.616, 2.171, 20.51]]}, "structure_relaxed_in_r2scan": {"lattice_angstrom": [[-1.259, 6.541, 0.0], [-5.035, -4.361, 0.0], [-0.879, -2.909, 37.101]], "species": ["Si", "Si", "Si", "Si", "Si", "Ni", "Ni", "Ni", "Si", "Si", "Si", "Si", "Ni", "C", "C", "C", "C", "C", "C", "C", "C", "C", "C", "C", "C", "C", "C", "C", "C", "C", "C", "C", "C", "C", "C", "C", "C", "C", "C", "C", "C", "C", "C", "C", "C", "C", "C", "C", "C", "C", "C", "C", "C", "C", "C", "C", "C", "C", "C", "C", "C", "C", "C", "C", "C", "C", "C", "C", "C", "C", "C", "C", "C", "C", "C", "C", "C", "C", "C", "C", "C", "C", "C", "C", "C", "C", "C", "C", "C", "C", "C", "C", "C", "C", "C", "C", "C", "C", "C", "C", "C", "C", "C", "C", "C", "C", "C", "C", "C", "C", "C", "C", "C", "C", "C", "C", "C", "C", "C", "C", "C", "C", "C", "C", "C", "C", "C", "C", "C", "C", "C", "C", "C", "C", "C", "C", "C", "C", "C", "C", "C", "C", "C", "C", "C", "C", "C", "C", "C", "C", "C", "C", "C", "Ni", "Si", "Si", "Si", "Si", "Ni", "Ni", "Ni", "Si", "Si", "Si", "Si", "Si", "Ni", "Ni", "Ni", "Si", "Si", "Si", "Si", "Si", "Si", "Ni", "Ni", "Ni", "Si", "Si", "Si", "Si", "Si", "Si", "Ni", "Ni", "Ni"], "cartesian_positions_angstrom": [[-2.858, 0.73, -15.684], [-4.217, -2.85, -15.68], [-1.697, 4.301, -15.693], [-2.522, -1.452, -14.337], [-5.034, 1.457, -14.102], [-4.148, -2.843, -13.404], [-2.896, 0.654, -13.406], [-1.762, 4.37, -13.426], [-1.251, 2.181, -12.575], [-3.587, 2.704, -12.483], [-4.681, -0.424, -12.481], [-0.553, -0.101, -12.486], [-2.515, -1.452, -12.036], [-5.022, -0.017, -10.572], [-3.772, 2.202, -10.573], [-0.025, -0.006, -10.576], [-1.26, 2.182, -10.564], [-3.748, -2.161, -10.466], [-2.521, -0.036, -10.469], [-2.553, 4.379, -10.467], [-5.04, 2.912, -10.095], [-1.263, 5.086, -10.09], [-3.776, 0.727, -10.091], [-1.271, 0.721, -10.053], [-2.52, 2.917, -10.051], [-5.028, -1.458, -10.051], [-2.522, -1.453, -9.917], [-5.04, 2.909, -8.498], [-3.778, 0.731, -8.494], [-1.256, 5.079, -8.494], [-2.519, 2.908, -8.483], [-1.263, 0.725, -8.482], [-5.032, -1.458, -8.482], [-2.516, -1.455, -8.407], [-5.038, 1.457, -7.99], [-1.258, 3.628, -7.98], [-5.038, -2.912, -7.978], [-2.52, 1.454, -7.979], [-3.78, 3.626, -7.956], [-3.781, -0.723, -7.959], [-1.25, -0.726, -7.955], [-1.258, 3.635, -6.43], [-5.036, 1.453, -6.432], [-3.78, 3.627, -6.417], [-5.038, -2.908, -6.426], [-2.521, 1.45, -6.428], [-3.783, -0.722, -6.421], [-1.251, -0.727, -6.418], [-1.262, 2.18, -5.919], [-2.517, 4.358, -5.911], [-6.292, 2.18, -5.911], [-2.517, -0.002, -5.91], [-3.778, 2.177, -5.91], [-5.037, 0.001, -5.91], [-3.779, -2.18, -5.912], [-6.295, 2.183, -4.37], [-2.519, 4.36, -4.368], [-2.521, 0.004, -4.367], [-1.259, 2.181, -4.374], [-3.777, 2.177, -4.367], [-5.041, -0.0, -4.368], [-3.78, -2.182, -4.368], [-5.036, -1.454, -3.854], [-1.26, 5.09, -3.854], [-3.782, 0.726, -3.853], [-5.036, 2.905, -3.855], [-1.26, 0.728, -3.856], [-2.518, 2.905, -3.855], [-2.521, -1.452, -3.856], [-5.036, -1.454, -2.313], [-1.259, 5.088, -2.313], [-3.777, 0.727, -2.313], [-5.036, 2.907, -2.313], [-1.259, 0.727, -2.313], [-2.518, 2.907, -2.313], [-2.518, -1.454, -2.313], [-3.777, -0.727, -1.799], [-5.036, 1.454, -1.799], [-2.518, 1.454, -1.799], [-3.777, 3.634, -1.799], [-5.036, -2.907, -1.799], [-1.259, 3.634, -1.799], [-1.259, -0.727, -1.799], [-3.777, -0.727, -0.257], [-5.036, 1.454, -0.257], [-2.518, 1.454, -0.257], [-3.777, 3.634, -0.257], [-5.036, -2.907, -0.257], [-1.259, 3.634, -0.257], [-1.259, -0.727, -0.257], [-2.518, 0.0, 0.257], [-3.777, 2.18, 0.257], [-1.259, 2.18, 0.257], [-2.518, 4.361, 0.257], [-3.777, -2.18, 0.257], [-5.036, 0.0, 0.257], [-1.259, 6.541, 0.257], [-2.518, 0.0, 1.799], [-3.777, 2.18, 1.799], [-1.259, 2.18, 1.799], [-2.518, 4.361, 1.799], [-3.777, -2.18, 1.799], [-5.036, 0.0, 1.799], [-1.259, 6.541, 1.799], [-1.259, 0.727, 2.313], [-2.518, 2.907, 2.313], [-5.036, -1.454, 2.313], [-1.259, 5.088, 2.313], [-2.518, -1.454, 2.313], [-3.777, 0.727, 2.313], [-5.036, 2.907, 2.313], [-1.26, 0.724, 3.854], [-2.522, 2.907, 3.854], [-5.04, -1.456, 3.857], [-1.258, 5.088, 3.86], [-2.522, -1.452, 3.856], [-3.778, 0.729, 3.855], [-5.038, 2.908, 3.854], [-3.779, -0.72, 4.363], [-3.775, 3.632, 4.365], [-1.261, -0.728, 4.371], [-5.034, 1.457, 4.372], [-5.042, -2.911, 4.366], [-1.263, 3.633, 4.372], [-2.517, 1.453, 4.374], [-3.779, -0.719, 5.901], [-3.777, 3.639, 5.903], [-5.048, -2.907, 5.903], [-1.259, -0.719, 5.921], [-5.035, 1.458, 5.924], [-1.265, 3.637, 5.923], [-2.518, 1.46, 5.932], [-3.784, -2.178, 6.356], [-2.521, 4.37, 6.431], [-5.034, -4.358, 6.429], [-5.04, 0.001, 6.427], [-1.262, 2.189, 6.446], [-2.517, 0.005, 6.436], [-3.779, 2.185, 6.441], [-3.774, -2.182, 7.864], [-2.525, 4.371, 8.0], [0.01, 0.009, 7.998], [-5.035, -0.002, 7.997], [-1.247, 2.189, 8.041], [-2.513, -0.002, 8.036], [-3.776, 2.186, 8.037], [-4.994, -1.463, 8.418], [-2.549, -1.469, 8.409], [-5.033, 2.942, 8.412], [-1.26, 5.092, 8.514], [-3.779, 0.71, 8.518], [-1.236, 0.737, 8.518], [-2.527, 2.927, 8.515], [-3.772, -2.187, 9.981], [-3.956, 0.197, 10.428], [-0.697, 0.822, 10.427], [-2.863, 3.326, 10.426], [-1.258, 5.081, 10.522], [-2.136, -0.797, 11.348], [-0.746, 2.891, 11.369], [-4.645, 2.246, 11.35], [-2.508, 1.443, 12.046], [-3.759, -2.19, 12.282], [-2.058, -0.794, 13.624], [-0.801, 2.956, 13.638], [-4.676, 2.168, 13.628], [-3.752, -2.195, 14.56], [-2.502, 1.438, 14.366], [-1.24, 5.076, 14.511], [-0.41, 0.722, 15.172], [-4.165, -0.006, 15.167], [-2.904, 3.604, 15.168], [-3.786, -2.187, 16.806], [-2.533, 1.439, 16.711], [-1.279, 5.092, 16.77], [-0.444, 0.745, 17.529], [-4.204, -0.007, 17.522], [-2.928, 3.601, 17.516], [-2.093, -0.745, 18.274], [-0.839, 2.907, 18.333], [-4.621, 2.173, 18.238], [-0.47, 0.744, 19.877], [-4.245, -0.007, 19.878], [-2.965, 3.626, 19.872], [-2.134, -0.728, 20.533], [-0.874, 2.911, 20.68], [-4.658, 2.182, 20.486]]}}, {"contact_face": "(111)", "contact_strains_percent": [1.0, 1.0], "area_angstrom2": 38.4, "formula": "C140Ni17Si30", "electron_barrier_eV": 4.01, "hole_barrier_eV": 1.29, "interface_energy_J_per_m2": 2.89, "k_mesh": [6, 6, 1], "largest_force_eV_per_angstrom": 0.284, "relaxation_settled": true, "thickest_mixed_layer_angstrom": 0.0, "contact_atoms": 47, "contact_atoms_over_3.6_angstrom_from_the_semiconductors": 31, "structure_from_the_learned_potential": {"lattice_angstrom": [[-1.259, 6.541, 0.0], [-5.035, -4.361, 0.0], [-0.422, -2.192, 37.154]], "species": ["Si", "Si", "Si", "Si", "Si", "Ni", "Ni", "Ni", "Si", "Si", "Si", "Si", "Ni", "C", "C", "C", "C", "C", "C", "C", "C", "C", "C", "C", "C", "C", "C", "C", "C", "C", "C", "C", "C", "C", "C", "C", "C", "C", "C", "C", "C", "C", "C", "C", "C", "C", "C", "C", "C", "C", "C", "C", "C", "C", "C", "C", "C", "C", "C", "C", "C", "C", "C", "C", "C", "C", "C", "C", "C", "C", "C", "C", "C", "C", "C", "C", "C", "C", "C", "C", "C", "C", "C", "C", "C", "C", "C", "C", "C", "C", "C", "C", "C", "C", "C", "C", "C", "C", "C", "C", "C", "C", "C", "C", "C", "C", "C", "C", "C", "C", "C", "C", "C", "C", "C", "C", "C", "C", "C", "C", "C", "C", "C", "C", "C", "C", "C", "C", "C", "C", "C", "C", "C", "C", "C", "C", "C", "C", "C", "C", "C", "C", "C", "C", "C", "C", "C", "C", "C", "C", "C", "C", "C", "Ni", "Si", "Si", "Si", "Si", "Ni", "Ni", "Ni", "Si", "Si", "Si", "Si", "Si", "Ni", "Ni", "Ni", "Si", "Si", "Si", "Si", "Si", "Si", "Ni", "Ni", "Ni", "Si", "Si", "Si", "Si", "Si", "Si", "Ni", "Ni", "Ni"], "cartesian_positions_angstrom": [[-2.089, 5.173, -13.645], [-4.697, -2.223, -13.642], [-3.282, 1.395, -13.642], [-5.036, -0.006, -12.306], [-3.776, 3.628, -12.084], [-2.034, 5.073, -11.38], [-4.645, -2.124, -11.377], [-3.401, 1.394, -11.378], [-1.262, 0.721, -10.56], [-2.89, -1.044, -10.411], [-1.976, 3.012, -10.409], [-5.211, 2.376, -10.407], [-5.04, 0.0, -10.018], [-1.258, 0.723, -8.563], [-2.552, -1.435, -8.508], [-2.478, 2.921, -8.507], [-5.041, 2.866, -8.508], [-5.032, -1.402, -8.401], [-1.216, 5.053, -8.4], [-3.822, 0.7, -8.404], [-5.036, -2.901, -8.053], [-1.255, -0.733, -8.053], [-2.521, 1.448, -8.049], [-3.775, 3.629, -8.049], [-5.038, 1.445, -7.91], [-1.251, 3.629, -7.906], [-3.779, -0.724, -7.907], [-1.255, -0.732, -6.44], [-5.035, -2.91, -6.441], [-3.779, 3.629, -6.444], [-2.522, 1.441, -6.434], [-5.034, 1.458, -6.382], [-1.267, 3.624, -6.379], [-3.772, -0.734, -6.378], [-2.526, 4.358, -5.912], [-3.776, -2.191, -5.915], [-3.771, 2.18, -5.916], [-0.005, -0.002, -5.916], [-1.26, 2.164, -5.919], [-2.508, -0.007, -5.91], [-5.038, -0.003, -5.878], [-3.77, 2.172, -4.371], [-3.775, -2.19, -4.369], [-0.004, -0.001, -4.37], [-2.514, 0.002, -4.364], [-2.524, 4.357, -4.365], [-1.26, 2.173, -4.374], [-5.037, -0.004, -4.353], [-5.036, -1.463, -3.854], [-1.264, 5.086, -3.853], [-3.776, 0.72, -3.848], [-5.033, 2.901, -3.857], [-1.257, 0.726, -3.852], [-2.519, 2.898, -3.855], [-2.519, -1.455, -3.856], [-5.036, -1.454, -2.313], [-1.259, 5.088, -2.313], [-3.777, 0.727, -2.313], [-5.036, 2.907, -2.313], [-1.259, 0.727, -2.313], [-2.518, 2.907, -2.313], [-2.518, -1.454, -2.313], [-3.777, -0.727, -1.799], [-5.036, 1.454, -1.799], [-2.518, 1.454, -1.799], [-3.777, 3.634, -1.799], [-5.036, -2.907, -1.799], [-1.259, 3.634, -1.799], [-1.259, -0.727, -1.799], [-3.777, -0.727, -0.257], [-5.036, 1.454, -0.257], [-2.518, 1.454, -0.257], [-3.777, 3.634, -0.257], [-5.036, -2.907, -0.257], [-1.259, 3.634, -0.257], [-1.259, -0.727, -0.257], [-2.518, 0.0, 0.257], [-3.777, 2.18, 0.257], [-1.259, 2.18, 0.257], [-2.518, 4.361, 0.257], [-3.777, -2.18, 0.257], [-5.036, 0.0, 0.257], [-1.259, 6.541, 0.257], [-2.518, 0.0, 1.799], [-3.777, 2.18, 1.799], [-1.259, 2.18, 1.799], [-2.518, 4.361, 1.799], [-3.777, -2.18, 1.799], [-5.036, 0.0, 1.799], [-1.259, 6.541, 1.799], [-1.259, 0.727, 2.313], [-2.518, 2.907, 2.313], [-5.036, -1.454, 2.313], [-1.259, 5.088, 2.313], [-2.518, -1.454, 2.313], [-3.777, 0.727, 2.313], [-5.036, 2.907, 2.313], [-1.26, 0.725, 3.855], [-2.519, 2.906, 3.853], [-5.035, -1.454, 3.852], [-1.261, 5.086, 3.854], [-2.52, -1.456, 3.854], [-3.776, 0.726, 3.853], [-5.036, 2.906, 3.855], [-3.776, 3.631, 4.368], [-5.037, -2.906, 4.368], [-5.035, 1.45, 4.366], [-2.517, 1.454, 4.371], [-3.778, -0.727, 4.367], [-1.261, -0.73, 4.369], [-1.26, 3.632, 4.366], [-3.779, -0.73, 5.906], [-5.034, -2.905, 5.905], [-5.032, 1.45, 5.903], [-3.78, 3.63, 5.908], [-1.261, -0.728, 5.907], [-1.262, 3.635, 5.907], [-2.517, 1.45, 5.912], [-5.033, -4.362, 6.409], [-1.258, 2.186, 6.418], [-5.033, -0.004, 6.42], [-2.526, 4.358, 6.42], [-3.772, 2.174, 6.423], [-3.776, -2.178, 6.425], [-2.524, -0.007, 6.421], [-0.0, -0.0, 7.936], [-1.264, 2.186, 7.966], [-5.035, -0.008, 7.969], [-2.526, 0.0, 7.97], [-3.766, 2.177, 7.971], [-3.779, -2.176, 7.974], [-2.522, 4.356, 7.968], [-1.264, 0.731, 8.437], [-5.027, 2.906, 8.436], [-1.261, 5.082, 8.438], [-2.516, -1.451, 8.492], [-5.039, -1.46, 8.497], [-3.785, 0.725, 8.494], [-2.516, 2.909, 8.506], [-1.261, 0.722, 9.964], [-5.041, 2.908, 9.961], [-1.258, 5.089, 9.965], [-2.517, -1.452, 10.106], [-3.781, 0.731, 10.107], [-2.519, 2.908, 10.109], [-5.033, -1.461, 10.108], [-5.04, -2.961, 10.452], [-1.215, -0.706, 10.454], [-5.08, 1.482, 10.45], [-3.816, 3.617, 10.564], [-2.486, 1.431, 10.566], [-1.252, 3.671, 10.564], [-3.778, -0.725, 10.616], [-5.039, -4.36, 12.074], [-1.082, 4.166, 12.463], [-4.325, 3.517, 12.463], [-2.148, 1.036, 12.464], [-3.776, -0.728, 12.611], [-4.266, 1.457, 13.43], [-5.428, -2.242, 13.43], [-2.901, 5.137, 13.43], [-2.519, 2.907, 14.134], [-5.039, -4.363, 14.357], [-4.21, 1.356, 15.694], [-5.378, -2.154, 15.695], [-1.756, -1.409, 15.694], [-3.782, -0.739, 16.617], [-1.268, 6.533, 16.611], [-2.522, 2.901, 16.456], [-0.857, 4.35, 17.248], [-2.101, 0.734, 17.249], [-4.61, 3.609, 17.249], [-3.776, -0.746, 18.872], [-1.27, 6.528, 18.878], [-2.518, 2.902, 18.809], [-0.844, 4.348, 19.603], [-2.117, 0.737, 19.602], [-4.605, 3.599, 19.603], [-2.946, 5.082, 20.332], [-4.203, 1.433, 20.396], [-0.415, 2.168, 20.328], [-0.826, 4.346, 21.957], [-2.11, 0.726, 21.957], [-4.62, 3.601, 21.956], [-2.94, 5.074, 22.586], [-4.201, 1.436, 22.748], [-0.418, 2.163, 22.594]]}, "structure_relaxed_in_r2scan": {"lattice_angstrom": [[-1.259, 6.541, 0.0], [-5.035, -4.361, 0.0], [-0.347, -2.195, 37.076]], "species": ["Si", "Si", "Si", "Si", "Si", "Ni", "Ni", "Ni", "Si", "Si", "Si", "Si", "Ni", "C", "C", "C", "C", "C", "C", "C", "C", "C", "C", "C", "C", "C", "C", "C", "C", "C", "C", "C", "C", "C", "C", "C", "C", "C", "C", "C", "C", "C", "C", "C", "C", "C", "C", "C", "C", "C", "C", "C", "C", "C", "C", "C", "C", "C", "C", "C", "C", "C", "C", "C", "C", "C", "C", "C", "C", "C", "C", "C", "C", "C", "C", "C", "C", "C", "C", "C", "C", "C", "C", "C", "C", "C", "C", "C", "C", "C", "C", "C", "C", "C", "C", "C", "C", "C", "C", "C", "C", "C", "C", "C", "C", "C", "C", "C", "C", "C", "C", "C", "C", "C", "C", "C", "C", "C", "C", "C", "C", "C", "C", "C", "C", "C", "C", "C", "C", "C", "C", "C", "C", "C", "C", "C", "C", "C", "C", "C", "C", "C", "C", "C", "C", "C", "C", "C", "C", "C", "C", "C", "C", "Ni", "Si", "Si", "Si", "Si", "Ni", "Ni", "Ni", "Si", "Si", "Si", "Si", "Si", "Ni", "Ni", "Ni", "Si", "Si", "Si", "Si", "Si", "Si", "Ni", "Ni", "Ni", "Si", "Si", "Si", "Si", "Si", "Si", "Ni", "Ni", "Ni"], "cartesian_positions_angstrom": [[-2.089, 5.142, -13.613], [-4.7, -2.187, -13.612], [-3.342, 1.399, -13.606], [-5.03, -0.004, -12.268], [-3.773, 3.634, -12.033], [-2.012, 5.068, -11.342], [-4.637, -2.109, -11.336], [-3.416, 1.402, -11.33], [-1.268, 0.727, -10.548], [-2.866, -1.022, -10.412], [-1.958, 2.995, -10.415], [-5.241, 2.378, -10.417], [-5.028, -0.009, -9.984], [-1.263, 0.729, -8.545], [-2.546, -1.432, -8.506], [-2.483, 2.926, -8.507], [-5.046, 2.872, -8.508], [-5.03, -1.412, -8.404], [-1.228, 5.065, -8.407], [-3.814, 0.713, -8.403], [-5.037, -2.902, -8.041], [-1.257, -0.727, -8.042], [-2.523, 1.458, -8.042], [-3.78, 3.633, -8.062], [-5.04, 1.454, -7.923], [-1.256, 3.633, -7.924], [-3.774, -0.722, -7.925], [-1.254, -0.727, -6.443], [-5.036, -2.9, -6.439], [-3.776, 3.638, -6.457], [-2.52, 1.456, -6.441], [-5.036, 1.465, -6.391], [-1.264, 3.637, -6.393], [-3.77, -0.732, -6.394], [-2.523, 4.363, -5.917], [-3.772, -2.184, -5.917], [-3.773, 2.188, -5.921], [-0.003, 0.005, -5.914], [-1.26, 2.184, -5.917], [-2.515, 0.003, -5.92], [-5.032, 0.003, -5.893], [-3.772, 2.19, -4.371], [-3.774, -2.186, -4.368], [-0.002, 0.004, -4.365], [-2.511, 0.003, -4.368], [-2.522, 4.366, -4.37], [-1.259, 2.18, -4.367], [-5.039, 0.0, -4.362], [-5.032, -1.456, -3.855], [-1.261, 5.09, -3.853], [-3.776, 0.732, -3.859], [-5.035, 2.909, -3.855], [-1.256, 0.731, -3.853], [-2.516, 2.913, -3.856], [-2.517, -1.453, -3.856], [-5.036, -1.454, -2.313], [-1.259, 5.088, -2.313], [-3.777, 0.727, -2.313], [-5.036, 2.907, -2.313], [-1.259, 0.727, -2.313], [-2.518, 2.907, -2.313], [-2.518, -1.454, -2.313], [-3.777, -0.727, -1.799], [-5.036, 1.454, -1.799], [-2.518, 1.454, -1.799], [-3.777, 3.634, -1.799], [-5.036, -2.907, -1.799], [-1.259, 3.634, -1.799], [-1.259, -0.727, -1.799], [-3.777, -0.727, -0.257], [-5.036, 1.454, -0.257], [-2.518, 1.454, -0.257], [-3.777, 3.634, -0.257], [-5.036, -2.907, -0.257], [-1.259, 3.634, -0.257], [-1.259, -0.727, -0.257], [-2.518, 0.0, 0.257], [-3.777, 2.18, 0.257], [-1.259, 2.18, 0.257], [-2.518, 4.361, 0.257], [-3.777, -2.18, 0.257], [-5.036, 0.0, 0.257], [-1.259, 6.541, 0.257], [-2.518, 0.0, 1.799], [-3.777, 2.18, 1.799], [-1.259, 2.18, 1.799], [-2.518, 4.361, 1.799], [-3.777, -2.18, 1.799], [-5.036, 0.0, 1.799], [-1.259, 6.541, 1.799], [-1.259, 0.727, 2.313], [-2.518, 2.907, 2.313], [-5.036, -1.454, 2.313], [-1.259, 5.088, 2.313], [-2.518, -1.454, 2.313], [-3.777, 0.727, 2.313], [-5.036, 2.907, 2.313], [-1.261, 0.724, 3.854], [-2.519, 2.908, 3.854], [-5.037, -1.453, 3.855], [-1.259, 5.086, 3.855], [-2.519, -1.454, 3.854], [-3.774, 0.73, 3.855], [-5.038, 2.909, 3.855], [-3.778, 3.632, 4.367], [-5.04, -2.907, 4.367], [-5.035, 1.454, 4.366], [-2.514, 1.456, 4.37], [-3.777, -0.725, 4.363], [-1.26, -0.729, 4.368], [-1.261, 3.634, 4.372], [-3.778, -0.728, 5.903], [-5.035, -2.903, 5.91], [-5.035, 1.451, 5.908], [-3.776, 3.63, 5.91], [-1.262, -0.727, 5.91], [-1.264, 3.635, 5.916], [-2.52, 1.457, 5.914], [-5.036, -4.36, 6.415], [-1.26, 2.185, 6.426], [-5.031, -0.006, 6.42], [-2.526, 4.36, 6.427], [-3.776, 2.177, 6.428], [-3.773, -2.176, 6.42], [-2.526, -0.001, 6.417], [-0.002, -0.003, 7.947], [-1.263, 2.184, 7.976], [-5.034, -0.007, 7.969], [-2.524, -0.0, 7.966], [-3.774, 2.18, 7.977], [-3.774, -2.176, 7.969], [-2.52, 4.357, 7.976], [-1.267, 0.728, 8.445], [-5.033, 2.911, 8.445], [-1.257, 5.078, 8.446], [-2.514, -1.45, 8.495], [-5.034, -1.461, 8.496], [-3.782, 0.727, 8.496], [-2.519, 2.908, 8.509], [-1.261, 0.719, 9.978], [-5.041, 2.911, 9.976], [-1.254, 5.087, 9.979], [-2.514, -1.452, 10.096], [-3.78, 0.731, 10.096], [-2.518, 2.908, 10.115], [-5.034, -1.458, 10.097], [-5.043, -2.949, 10.462], [-1.221, -0.715, 10.464], [-5.068, 1.48, 10.464], [-3.814, 3.62, 10.563], [-2.488, 1.431, 10.564], [-1.25, 3.668, 10.566], [-3.775, -0.725, 10.602], [-5.045, -4.351, 12.043], [-1.055, 4.162, 12.477], [-4.337, 3.546, 12.473], [-2.171, 1.022, 12.471], [-3.769, -0.727, 12.606], [-4.285, 1.473, 13.4], [-5.437, -2.252, 13.396], [-2.88, 5.139, 13.39], [-2.524, 2.907, 14.093], [-5.045, -4.358, 14.328], [-4.213, 1.398, 15.672], [-5.378, -2.175, 15.672], [-1.7, -1.4, 15.665], [-3.771, -0.724, 16.553], [-1.26, 6.544, 16.6], [-2.514, 2.914, 16.413], [-0.846, 4.355, 17.213], [-2.107, 0.747, 17.216], [-4.605, 3.629, 17.217], [-3.732, -0.744, 18.812], [-1.228, 6.533, 18.848], [-2.48, 2.907, 18.755], [-0.808, 4.353, 19.568], [-2.082, 0.745, 19.565], [-4.57, 3.599, 19.57], [-2.919, 5.088, 20.323], [-4.172, 1.437, 20.381], [-0.388, 2.172, 20.288], [-0.768, 4.351, 21.922], [-2.045, 0.716, 21.918], [-4.543, 3.597, 21.919], [-2.878, 5.068, 22.582], [-4.136, 1.431, 22.722], [-0.354, 2.162, 22.536]]}}], "notes_on_the_results": {"notes": ["the search could add or remove atoms at the chemical potentials given, as if from a reservoir, and the interface energy includes what that gained; had the two crystals been their only source, with pure elements left over, the same cells would give 3.08 J/m², or less if those elements reacted in turn"]}, "run_times": ["structure search with the learned potential PET-MAD, 3 runs (187 to 237 atoms): 1,222 to 1,394 s each on 16 vCPUs (AMD EPYC).", "r²SCAN relaxation in our DFT code, 3 runs (187 to 237 atoms): 145 to 292 s each on 16 vCPUs (AMD EPYC).", "r²SCAN single point in our DFT code (237 atoms): 802 s on 16 vCPUs (AMD EPYC).", "r²SCAN single point in our DFT code, 2 runs (187 atoms): 214 to 239 s each on 16 vCPUs (AMD EPYC)."]}